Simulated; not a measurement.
{"formula": "Na5IBr4", "space_group": "I4/mmm", "property": "effective masses", "method": {"name": "r²SCAN+rVV10 without spin–orbit coupling or phonons, as the bare bands' conductivity masses, averaged over each edge's carriers at 300 K", "program": "The DFT code and BoltzTraP2 26.3.1", "known_error": "In our tests against HSE06 with spin–orbit coupling, r²SCAN's mean masses were 8% off for the electrons of 12 semiconductors and 13% off for the holes of nine, which were mostly too light."}, "notes": ["A carrier's mass is the harmonic mean over directions.", "The distance to the next band is the least at one k-point, among the states within 0.1 eV of the edge.", "Spin–orbit coupling on its heavy atoms can change the masses markedly.", "Values are capped at 50 mₑ. A heavier mass is only rough, and the interpolation's noise can make it far too light.", "Coordinates of k are in the reciprocal axes of the conventional cell.", "The remaining notes are on the crystal's structure and ground state.", "The gap of a halide in r²SCAN+rVV10 is typically 25 to 35% too narrow, by our tests.", "With spin–orbit coupling a gap in r²SCAN+rVV10 is usually too narrow, so it needn't be nearer the real one than the gap without."], "caution": "Some of these results are doubtful; see the notes after them.", "structure": {"cell": {"a": 4.261, "c": 29.975}, "sites": [["Na", "2a", 0, 0, 0], ["Na", "4e", 0, 0, 0.2006], ["Na", "4e", 0, 0, 0.395], ["I", "2b", 0, 0, 0.5], ["Br", "4e", 0, 0, 0.1026], ["Br", "4e", 0, 0, 0.2984]], "relaxed_in": "r²SCAN+rVV10", "starting_structure": "a calculated one from the Alexandria database"}, "values": {"electron_mass_mₑ": 0.33, "electron_density_of_states_mass_mₑ": 0.33, "effective_density_of_conduction_states_at_300_K_per_cm3": 4.7e+18, "conduction_bottom_at": "Γ", "distance_to_the_next_conduction_band_eV": 1.02, "hole_mass_mₑ": 1.4, "hole_masses_by_direction_mₑ": {"in the ab plane": 0.95, "along c": "over 50"}, "hole_density_of_states_mass_mₑ": 9.7, "effective_density_of_valence_states_at_300_K_per_cm3": 7.6e+20, "valence_top_at": "zone-boundary point k = (0.5, 0, 0.5)", "distance_to_the_next_valence_band_eV": 0.0}, "ground_state": {"method": "r²SCAN+rVV10", "program": "dft", "energy_above_hull_meV_per_atom": 14, "magnetic_order": "none"}, "notes_on_the_results": {"notes": ["Holes, whose edge lies at the zone-boundary point k = (0.5, 0, 0.5): 0.95 mₑ in the ab plane and 670 along c, with a harmonic mean of 1.43. Their density-of-states mass, with all bands and valleys, is 9.75 mₑ. At the edge's own wavevector, the next band lies 0.47 eV lower. Among the states within 0.1 eV of the edge, that vertical distance falls to zero.", "With spin–orbit coupling the valence top is at Γ, so the holes' masses may differ from these.", "The remaining notes are on the crystal's structure and ground state.", "Another structure of this formula, one from Alexandria in space group C2/m, lies 5 meV per atom below the crystal."]}, "run_times": {"this_property": ["r²SCAN+rVV10 single point with band energies, 2 runs (10 atoms, 49 k-points): 9 s (bands at 1 k-point) and 10 s (bands at 30 k-points) on 4 vCPUs (Intel Xeon).", "r²SCAN+rVV10 single point with band energies, 5 runs (10 atoms, 49 k-points): from 8 s (bands at 113 k-points) to 19 s (bands at 320 k-points) on 16 vCPUs (Intel Xeon), summing to 60 s.", "BoltzTraP2, band interpolation and Boltzmann transport (10 atoms, 6 bands, 468 irreducible k-points): 11 s on 4 vCPUs (AMD EPYC).", "Together these used 18 vCPU-minutes."]}}